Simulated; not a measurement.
{"material": "amorphous Hf₄₉Sc₃₅La₁₆ oxide", "nominal_atomic_percent": {"Hf": 17.85, "La": 5.83, "O": 63.57, "Sc": 12.75}, "how_its_cells_were_made": "The learned potential PET-MAD-S 1.6 cooled 6 melts of about 100 atoms (starting temperature 4200 to 4500 K) at 92 to 98 K/ps, with its pressure corrected to DFT's, to 45% of their starting temperature, and then to 300 K in a few ps. VASP, in r²SCAN+rVV10 without spin, then relaxed each glass's atoms and volume at 0 K. Springs kept the hot anions from pairing. So fast a quench leaves more disorder than a real glass has, and the composition may really crystallise or unmix.", "cell": "Number 2 of 6. One cell's values scatter about the glass's.", "atoms_in_the_cell": {"Hf": 18, "La": 6, "O": 66, "Sc": 14}, "structure": {"method": "A learned potential's quench, last relaxed in r²SCAN+rVV10 by our DFT code.", "cubic_cell_side_angstrom": 11.15, "positions_angstrom": {"Hf": [[9.41, 5.56, 3.38], [10.19, 5.12, 0.33], [4.3, 0.87, 4.45], [3.45, 0.82, 8.78], [7.08, 5.71, 0.02], [0.83, 7.72, 1.11], [5.88, 8.66, 0.83], [8.98, 3.26, 8.81], [3.72, 3.74, 5.61], [7.47, 4.35, 5.85], [9.3, 7.87, 5.89], [1.14, 0.84, 4.02], [4.92, 3.02, 1.24], [7.12, 2.25, 3.41], [8.71, 9.41, 0.39], [2.86, 9.24, 3.16], [9.02, 0.64, 5.56], [3.62, 6.3, 0.22]], "La": [[10.02, 1.68, 1.56], [4.62, 6.22, 3.45], [11.02, 10.95, 9.26], [1.45, 4.31, 2.58], [6.61, 9.55, 4.28], [2.52, 9.29, 6.67]], "O": [[9.39, 3.93, 6.95], [8.73, 1.15, 3.56], [9.84, 3.2, 10.69], [2.45, 11.12, 10.21], [9.14, 9.2, 9.5], [2.86, 5.13, 4.39], [1.17, 9.03, 8.78], [10.22, 3.91, 2.29], [1.05, 8.2, 3.18], [10.96, 11.05, 2.91], [4.73, 1.93, 6.21], [8.86, 0.22, 0.04], [3.21, 7.8, 4.66], [3.77, 1.75, 0.46], [8.46, 6.03, 5.53], [7.89, 4.15, 3.79], [4.85, 8.75, 2.62], [5.57, 4.75, 5.21], [9.18, 7.58, 3.76], [3.63, 5.1, 9.8], [1.26, 2.01, 2.35], [1.0, 4.44, 0.29], [7.81, 8.39, 7.24], [6.87, 2.08, 1.37], [4.15, 4.49, 7.36], [7.54, 7.75, 10.96], [5.36, 1.43, 9.09], [0.4, 4.88, 8.83], [7.59, 2.29, 5.59], [1.73, 10.22, 4.68], [3.88, 9.99, 8.43], [10.99, 6.21, 2.01], [2.16, 9.51, 1.12], [7.15, 11.13, 6.52], [8.45, 5.6, 1.45], [6.96, 3.69, 7.81], [2.33, 2.63, 8.77], [9.97, 6.86, 7.67], [3.84, 4.63, 1.59], [5.59, 6.54, 1.18], [7.47, 9.31, 2.02], [6.44, 6.2, 9.21], [1.93, 0.39, 7.4], [0.06, 8.25, 5.57], [6.47, 10.24, 10.79], [8.99, 9.85, 4.92], [4.4, 10.18, 5.11], [1.63, 3.95, 6.5], [10.39, 9.02, 1.33], [0.54, 1.25, 11.06], [6.0, 4.01, 10.88], [3.1, 0.18, 2.89], [10.76, 2.17, 8.45], [9.68, 10.89, 7.32], [2.65, 6.84, 1.9], [10.58, 6.99, 10.69], [1.98, 7.24, 10.52], [8.7, 5.23, 9.85], [2.56, 2.09, 4.9], [7.99, 1.46, 8.89], [4.39, 8.12, 10.76], [1.62, 6.58, 7.13], [6.15, 0.49, 3.77], [11.07, 5.44, 4.68], [4.98, 2.72, 3.31], [10.93, 1.44, 5.44]], "Sc": [[1.03, 2.1, 6.98], [2.19, 0.59, 1.0], [10.49, 9.2, 3.5], [6.95, 0.97, 10.66], [0.76, 3.01, 10.06], [5.41, 4.56, 8.92], [2.39, 4.85, 8.22], [8.01, 10.23, 8.08], [1.42, 6.86, 4.91], [8.32, 7.24, 8.94], [0.47, 7.13, 8.95], [2.84, 9.17, 10.05], [10.95, 5.13, 6.78], [6.4, 1.7, 7.34]]}}, "density": {"method": "The volume that VASP's r²SCAN+rVV10 gave after the learned potential's quench.", "known_error": "It was 4% from the measured density (root mean square) in 45 oxide glasses and dense films.", "g_per_cm3": 6.87}, "thermal_conductivity": {"method": "Calculated by the harmonic theory of Allen and Feldman, in r²SCAN+rVV10 without spin, by our plane-wave PAW DFT code. That relaxed the cell's atoms again at its volume, to 0.003 eV/Å, and found its force constants by perturbation theory, at 500 eV and Γ. They were interpolated to 4×4×4 wavevectors, with the long-ranged forces of the Born charges. A mode's diffusivity sums its couplings to the others by the heat flux, and we gave that sum's delta function a Gaussian's standard deviation of 1.1 meV, which is four spacings of the lower half of the modes. The modes have Bose–Einstein statistics, and the structure is frozen at every temperature. Anharmonicity, the long free paths of sound waves, any electrons' heat and a film's interfaces are left out.", "known_error": "It usually reads low, and it failed its check on films. For about 55 bulk oxide glasses at room temperature, it gave a median 0.8 of the measured value, and 0.65 to 1.1 for eight in ten. About a quarter of those were measured as diffusivities, which we multiplied by our own heat capacities. For 19 oxide and nitride films the median was 0.8 too, but that range was 0.5 to 1.6, and it predicted the changes between one laboratory's films no better than assuming none. In–Zn and In–Ga–Zn oxides read 0.45 to 0.75, and no oxide of Hf or Zr could be checked. Other temperatures are nearly unchecked, and the cold values can be much lower still, as Si₃N₄'s was at 100 K.", "at_300_k_w_per_m_k": 0.789, "along_x_y_and_z_at_300_k_w_per_m_k": [0.792, 0.799, 0.776], "by_temperature_w_per_m_k": {"100 K": 0.383, "150 K": 0.536, "200 K": 0.651, "250 K": 0.732, "300 K": 0.789, "400 K": 0.859, "500 K": 0.897, "600 K": 0.919}}, "dielectric_response": {"method": "Perturbation theory in r²SCAN+rVV10 by our DFT code, on a shifted 2×2×2 mesh, with the ions' part from the harmonic modes at Γ. One soft mode can dominate that part in a cell.", "known_error": "These weren't themselves checked against measurements. In 356 oxide cells both constants were a median 2% above those of a method in VASP, whose static constant erred by about 25% against measured oxides. That one was 1.6 to 1.8 times too high for five of nine films with much La or Zr, and only 0.4 to 0.6 of the four highest measured constants, those of Nb₂O₅, SrTa₂O₆, LaLuO₃ and a bismuth borate.", "electronic_dielectric_constant": 4.21, "static_dielectric_constant": 21.0, "mean_born_charges_e": {"Hf": 4.79, "La": 4.2, "O": -2.48, "Sc": 3.73}}, "run_times": ["r²SCAN+rVV10 relaxation, perturbation theory with a field and Allen–Feldman sums in our DFT code (104 atoms): 831 s on 16 vCPUs (AMD EPYC)."]}